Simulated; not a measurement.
{"formula": "SrTb2S4", "space_group": "Pnma", "property": "Bader charges", "method": {"name": "r²SCAN, with Bader's analysis of the density", "program": "our DFT code", "known_error": "In our tests on ten compounds of lanthanides with 4f in the core, our DFT code's charge on the lanthanide was 0.03 to 0.08 e higher than VASP's, and no other element's differed by more."}, "notes": ["Sites are numbered by element in the order of the structure's list, and are given only where an element's atoms differ by 0.05 e or more.", "A Bader charge is not an oxidation state: in a salt it's usually smaller, and in an alloy it also counts how the atoms share the space.", "Our own script averages the atoms' charges, and gives any maximum of the density on a bond between two like atoms of a non-metal or metalloid to those atoms.", "The remaining notes are on the crystal's structure and ground state.", "Tb is calculated as trivalent, with its 4f electrons held in the core, so their moment and levels are left out. Its PAW file is pslibrary's, regenerated with an added f projector that was set by agreement with VASP.", "The gap in r²SCAN is usually too narrow, but the 4f levels that are left out, above all Pr's and Tb's, can really lie inside a wide gap, and make the real one narrower still."], "values": {"mean_charges_e": {"Sr": 1.56, "Tb": 1.97, "S": -1.38}, "charges_of_unlike_sites_e": {"S1": -1.37, "S2": -1.4, "S3": -1.39, "S4": -1.35}, "mean_basin_volumes_Å3": {"Sr": 19.0, "Tb": 16.2, "S": 30.6}}, "structure": {"cell": {"a": 12.038, "b": 4.007, "c": 14.391}, "sites": [["Sr", "4c", 0.2428, 0.25, 0.1614], ["Tb", "4c", 0.0691, 0.25, 0.39], ["Tb", "4c", 0.0807, 0.25, 0.8988], ["S", "4c", 0.0852, 0.25, 0.579], ["S", "4c", 0.2922, 0.25, 0.8242], ["S", "4c", 0.3692, 0.25, 0.5268], ["S", "4c", 0.478, 0.25, 0.284]], "relaxed_in": "r²SCAN", "starting_structure": "a calculated one from the Materials Project"}, "ground_state": {"method": "r²SCAN", "program": "our DFT code", "energy_above_hull_meV_per_atom": 0, "magnetic_order_without_4f_moments": "none"}, "run_times": {"this_property": ["Our DFT code, r²SCAN single point with Bader charges (28 atoms, 81 k-points): 20 s on 16 vCPUs (AMD EPYC)."]}}